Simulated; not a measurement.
{"series": "on bare Nb(110): HY dissociates at a bond to H", "what_changes": "the molecule HY", "about": "These values are gathered from the members' own records, and the series may have further members that aren't given here. A pair of members is compared in the methods that have both. The methods disagree on it if two put it in opposite orders, each by more than any stated margin, and it's otherwise too close to tell if one is within that margin. Signs are counted likewise. A percentage is null where the mean size is within the margin. Agreement between methods doesn't show that they're right.", "quantities": [{"quantity": "the barrier from the lowest earlier minimum on the surface to the saddle, in eV", "methods_and_checks": ["Plane-wave PAW DFT on slabs in the DFT code, with no zero-point terms. A learned potential proposed the structures, r²SCAN+rVV10 converged them, and any other method is a single point on those. This sort of step missed our check against measurements. Against 10 barriers from the gas to the dissociation of H₂, CH₄ and NH₃ on elemental metals, derived from experiments, r²SCAN+rVV10 was off by 0.34 eV on average (55% of their mean size), and too low in 9. Of 24 differences over 0.3 eV between those cases, r²SCAN+rVV10 had the right sign in 24, and was off by 0.26 eV (35%) on average. Most of the references are for a rigid face, where ours relaxes. That of H₂ on Ru is on the way in from the gas, where ours is a later saddle. No precursor was checked. RPBE has no dispersion term, so can put a state that dispersion binds, as it does a large adsorbed molecule, far too high. The methods' agreement is therefore also counted without it."], "members": [{"member": "H₂", "note": "Only a later part of the step has a saddle."}, {"member": "H₂O", "r²SCAN+rVV10": 0.16, "rev-vdW-DF2": 0.18, "RPBE": 0.26}, {"member": "NH₃", "r²SCAN+rVV10": 0.56, "rev-vdW-DF2": 0.63, "RPBE": 0.85}, {"member": "N₂H₄", "r²SCAN+rVV10": 0.37, "rev-vdW-DF2": 0.4, "RPBE": 0.55}], "agreement": {"margin": 0.03, "all methods but RPBE": {"on_each_member's_sign": {"agree": 3, "disagree": 0}, "on_each_pair's_order": {"agree": 3, "disagree": 0}}, "all methods": {"on_each_member's_sign": {"agree": 3, "disagree": 0}, "on_each_pair's_order": {"agree": 3, "disagree": 0}}, "rev-vdW-DF2 against r²SCAN+rVV10": {"on_each_member's_sign": {"agree": 3, "disagree": 0}, "on_each_pair's_order": {"agree": 3, "disagree": 0}, "mean_difference": 0.04, "mean_absolute_difference_as_percent_of_the_mean_size": 11.0, "mean_absolute_difference_in_changes_between_members_as_percent_of_their_mean_size": 12.5}, "RPBE against r²SCAN+rVV10": {"on_each_member's_sign": {"agree": 3, "disagree": 0}, "on_each_pair's_order": {"agree": 3, "disagree": 0}, "mean_difference": 0.19, "mean_absolute_difference_as_percent_of_the_mean_size": 52.3, "mean_absolute_difference_in_changes_between_members_as_percent_of_their_mean_size": 47.5}}}, {"quantity": "the largest rise on the whole way from the reactants to the products, any desorption included, in eV", "methods_and_checks": ["Plane-wave PAW DFT on slabs in the DFT code, with no zero-point terms. A learned potential proposed the structures, r²SCAN+rVV10 converged them, and any other method is a single point on those. This sort of step missed our check against measurements. Against 10 barriers from the gas to the dissociation of H₂, CH₄ and NH₃ on elemental metals, derived from experiments, r²SCAN+rVV10 was off by 0.34 eV on average (55% of their mean size), and too low in 9. Of 24 differences over 0.3 eV between those cases, r²SCAN+rVV10 had the right sign in 24, and was off by 0.26 eV (35%) on average. Most of the references are for a rigid face, where ours relaxes. That of H₂ on Ru is on the way in from the gas, where ours is a later saddle. No precursor was checked. RPBE has no dispersion term, so can put a state that dispersion binds, as it does a large adsorbed molecule, far too high. The methods' agreement is therefore also counted without it."], "members": [{"member": "H₂", "note": "Only a later part of the step has a saddle."}, {"member": "H₂O", "r²SCAN+rVV10": 0.16, "rev-vdW-DF2": 0.18, "RPBE": 0.26}, {"member": "NH₃", "r²SCAN+rVV10": 0.56, "rev-vdW-DF2": 0.63, "RPBE": 0.85}, {"member": "N₂H₄", "r²SCAN+rVV10": 0.37, "rev-vdW-DF2": 0.4, "RPBE": 0.55}], "agreement": {"margin": 0.03, "all methods but RPBE": {"on_each_member's_sign": {"agree": 3, "disagree": 0}, "on_each_pair's_order": {"agree": 3, "disagree": 0}}, "all methods": {"on_each_member's_sign": {"agree": 3, "disagree": 0}, "on_each_pair's_order": {"agree": 3, "disagree": 0}}, "rev-vdW-DF2 against r²SCAN+rVV10": {"on_each_member's_sign": {"agree": 3, "disagree": 0}, "on_each_pair's_order": {"agree": 3, "disagree": 0}, "mean_difference": 0.04, "mean_absolute_difference_as_percent_of_the_mean_size": 11.0, "mean_absolute_difference_in_changes_between_members_as_percent_of_their_mean_size": 12.5}, "RPBE against r²SCAN+rVV10": {"on_each_member's_sign": {"agree": 3, "disagree": 0}, "on_each_pair's_order": {"agree": 3, "disagree": 0}, "mean_difference": 0.19, "mean_absolute_difference_as_percent_of_the_mean_size": 52.3, "mean_absolute_difference_in_changes_between_members_as_percent_of_their_mean_size": 47.5}}}, {"quantity": "the saddle's energy from the gas, in eV", "methods_and_checks": ["Plane-wave PAW DFT on slabs in the DFT code, with no zero-point terms. A learned potential proposed the structures, r²SCAN+rVV10 converged them, and any other method is a single point on those. This sort of step missed our check against measurements. Against 10 barriers from the gas to the dissociation of H₂, CH₄ and NH₃ on elemental metals, derived from experiments, r²SCAN+rVV10 was off by 0.34 eV on average (55% of their mean size), and too low in 9. Of 24 differences over 0.3 eV between those cases, r²SCAN+rVV10 had the right sign in 24, and was off by 0.26 eV (35%) on average. Most of the references are for a rigid face, where ours relaxes. That of H₂ on Ru is on the way in from the gas, where ours is a later saddle. No precursor was checked. RPBE has no dispersion term, so can put a state that dispersion binds, as it does a large adsorbed molecule, far too high. The methods' agreement is therefore also counted without it."], "members": [{"member": "H₂", "note": "Only a later part of the step has a saddle."}, {"member": "H₂O", "r²SCAN+rVV10": -0.69, "rev-vdW-DF2": -0.5, "RPBE": 0.04}, {"member": "NH₃", "r²SCAN+rVV10": -0.54, "rev-vdW-DF2": -0.35, "RPBE": 0.25}, {"member": "N₂H₄", "r²SCAN+rVV10": -1.36, "rev-vdW-DF2": -1.14, "RPBE": -0.28}], "agreement": {"margin": 0.03, "all methods but RPBE": {"on_each_member's_sign": {"agree": 3, "disagree": 0}, "on_each_pair's_order": {"agree": 3, "disagree": 0}}, "all methods": {"on_each_member's_sign": {"agree": 1, "disagree": 2}, "on_each_pair's_order": {"agree": 3, "disagree": 0}}, "rev-vdW-DF2 against r²SCAN+rVV10": {"on_each_member's_sign": {"agree": 3, "disagree": 0}, "on_each_pair's_order": {"agree": 3, "disagree": 0}, "mean_difference": 0.2, "mean_absolute_difference_as_percent_of_the_mean_size": 23.2, "mean_absolute_difference_in_changes_between_members_as_percent_of_their_mean_size": 3.7}, "RPBE against r²SCAN+rVV10": {"on_each_member's_sign": {"agree": 1, "disagree": 2}, "on_each_pair's_order": {"agree": 3, "disagree": 0}, "mean_difference": 0.867, "mean_absolute_difference_as_percent_of_the_mean_size": 100.4, "mean_absolute_difference_in_changes_between_members_as_percent_of_their_mean_size": 42.7}}}, {"quantity": "the adsorption energy, in eV", "methods_and_checks": ["Plane-wave PAW DFT on slabs in the DFT code, with no zero-point terms. A learned potential proposed the structures, r²SCAN+rVV10 converged them, and any other method is a single point on those. This sort of step missed our check against measurements. Against 10 barriers from the gas to the dissociation of H₂, CH₄ and NH₃ on elemental metals, derived from experiments, r²SCAN+rVV10 was off by 0.34 eV on average (55% of their mean size), and too low in 9. Of 24 differences over 0.3 eV between those cases, r²SCAN+rVV10 had the right sign in 24, and was off by 0.26 eV (35%) on average. Most of the references are for a rigid face, where ours relaxes. That of H₂ on Ru is on the way in from the gas, where ours is a later saddle. No precursor was checked. RPBE has no dispersion term, so can put a state that dispersion binds, as it does a large adsorbed molecule, far too high. The methods' agreement is therefore also counted without it."], "members": [{"member": "H₂", "note": "Its value was withheld."}, {"member": "H₂O", "r²SCAN+rVV10": -0.85, "rev-vdW-DF2": -0.68, "RPBE": -0.22}, {"member": "NH₃", "r²SCAN+rVV10": -1.1, "rev-vdW-DF2": -0.98, "RPBE": -0.6}, {"member": "N₂H₄", "r²SCAN+rVV10": -1.72, "rev-vdW-DF2": -1.54, "RPBE": -0.82}], "agreement": {"margin": 0.03, "all methods but RPBE": {"on_each_member's_sign": {"agree": 3, "disagree": 0}, "on_each_pair's_order": {"agree": 3, "disagree": 0}}, "all methods": {"on_each_member's_sign": {"agree": 3, "disagree": 0}, "on_each_pair's_order": {"agree": 3, "disagree": 0}}, "rev-vdW-DF2 against r²SCAN+rVV10": {"on_each_member's_sign": {"agree": 3, "disagree": 0}, "on_each_pair's_order": {"agree": 3, "disagree": 0}, "mean_difference": 0.157, "mean_absolute_difference_as_percent_of_the_mean_size": 12.8, "mean_absolute_difference_in_changes_between_members_as_percent_of_their_mean_size": 6.9}, "RPBE against r²SCAN+rVV10": {"on_each_member's_sign": {"agree": 3, "disagree": 0}, "on_each_pair's_order": {"agree": 3, "disagree": 0}, "mean_difference": 0.677, "mean_absolute_difference_as_percent_of_the_mean_size": 55.3, "mean_absolute_difference_in_changes_between_members_as_percent_of_their_mean_size": 46.0}}}, {"quantity": "the reaction energy, in eV", "methods_and_checks": ["Plane-wave PAW DFT on slabs in the DFT code, with no zero-point terms. A learned potential proposed the structures, r²SCAN+rVV10 converged them, and any other method is a single point on those. This sort of step missed our check against measurements. Against 10 barriers from the gas to the dissociation of H₂, CH₄ and NH₃ on elemental metals, derived from experiments, r²SCAN+rVV10 was off by 0.34 eV on average (55% of their mean size), and too low in 9. Of 24 differences over 0.3 eV between those cases, r²SCAN+rVV10 had the right sign in 24, and was off by 0.26 eV (35%) on average. Most of the references are for a rigid face, where ours relaxes. That of H₂ on Ru is on the way in from the gas, where ours is a later saddle. No precursor was checked. RPBE has no dispersion term, so can put a state that dispersion binds, as it does a large adsorbed molecule, far too high. The methods' agreement is therefore also counted without it."], "members": [{"member": "H₂", "note": "Its own record lists a doubt.", "r²SCAN+rVV10": -2.11, "rev-vdW-DF2": -1.8, "RPBE": -1.56}, {"member": "H₂O", "r²SCAN+rVV10": -3.3, "rev-vdW-DF2": -2.9, "RPBE": -2.26}, {"member": "NH₃", "r²SCAN+rVV10": -2.58, "rev-vdW-DF2": -2.23, "RPBE": -1.57}, {"member": "N₂H₄", "r²SCAN+rVV10": -3.53, "rev-vdW-DF2": -3.17, "RPBE": -2.28}], "agreement": {"margin": 0.03, "all methods but RPBE": {"on_each_member's_sign": {"agree": 4, "disagree": 0}, "on_each_pair's_order": {"agree": 6, "disagree": 0}}, "all methods": {"on_each_member's_sign": {"agree": 4, "disagree": 0}, "on_each_pair's_order": {"agree": 4, "disagree": 0, "too_close_to_tell": 2}}, "rev-vdW-DF2 against r²SCAN+rVV10": {"on_each_member's_sign": {"agree": 4, "disagree": 0}, "on_each_pair's_order": {"agree": 6, "disagree": 0}, "mean_difference": 0.355, "mean_absolute_difference_as_percent_of_the_mean_size": 12.3, "mean_absolute_difference_in_changes_between_members_as_percent_of_their_mean_size": 5.6}, "RPBE against r²SCAN+rVV10": {"on_each_member's_sign": {"agree": 4, "disagree": 0}, "on_each_pair's_order": {"agree": 4, "disagree": 0, "too_close_to_tell": 2}, "mean_difference": 0.962, "mean_absolute_difference_as_percent_of_the_mean_size": 33.4, "mean_absolute_difference_in_changes_between_members_as_percent_of_their_mean_size": 42.8}}}]}